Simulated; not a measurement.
{"formula": "ScNiAuZn", "space_group": "F-43m", "property": "Mössbauer parameters", "of": {"nucleus": "197Au"}, "method": {"name": "r²SCAN", "program": "dft", "known_error": "In our tests on ten salts, and no alloy, its splittings missed the measured ones by 0.4 mm/s on average, and by as much where they were small."}, "notes": ["The parameters are for atoms at rest. They are calculated with harder PAW data than usual. Velocities are for the γ ray of 77.3 keV.", "The line was fitted to shifts from −1.47 to +2.45 mm/s, so one outside that range may be further off.", "The values leave out spin–orbit coupling."], "values": {"sites": {"Au": {"isomer_shift_mm_per_s": null, "quadrupole_splitting_mm_per_s": 0}}}, "structure": {"cell": {"a": 6.276}, "sites": [["Sc", "4a", 0, 0, 0], ["Ni", "4c", 0.25, 0.25, 0.25], ["Au", "4d", 0.75, 0.75, 0.75], ["Zn", "4b", 0.5, 0.5, 0.5]], "relaxed_in": "r²SCAN", "starting_structure": "a calculated one from the Alexandria database"}, "ground_state": {"method": "r²SCAN", "program": "dft", "energy_above_hull_meV_per_atom": 116, "magnetic_order": "none"}, "notes_on_the_results": {"notes": ["At Au the isomer shift comes out as +5.11 mm/s.", "By Löwdin's projections, Au's d orbitals hold 9.61 electrons. These counts move charge from anions to cations, so they compare only between sites with like neighbours, and to about 0.03 electron.", "The isomer shift is against a source in Pt, from the density at the nucleus by a straight line that is fitted to the measured shifts of 12 sites. It misses those by nearly a fifth of their range, so the shift isn't given as a value."]}, "run_times": {"this_property": ["r²SCAN single point with electric field gradients, 2 runs (4 atoms, 800 eV cutoff): 33 s (19×19×19 k-mesh) and 69 s (25×25×25 k-mesh) on 4 vCPUs (AMD EPYC).", "r²SCAN single point (4 atoms, 15×15×15 k-mesh): 10 s on 4 vCPUs (AMD EPYC).", "Together these used 7.5 vCPU-minutes."]}}